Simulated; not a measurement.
{"formula": "MgSO3", "space_group": "P2_1/c", "property": "band gap", "method": {"name": "HSE06, without phonons or spin–orbit coupling, but for the values that name the coupling", "program": "dft"}, "notes": ["HSE06's band edges were sought on its k-mesh, at points where the ground state's bands lie at or near their edges, and where its own levels pointed to a narrower gap. So a place that symmetry doesn't fix is usually taken from those bands, and is only rough.", "Coordinates of k are in the reciprocal axes of the conventional cell."], "structure": {"cell": {"a": 5.277, "b": 11.952, "c": 8.048, "beta": 100.59}, "sites": [["Mg", "4e", 0.1047, 0.2457, 0.1594], ["Mg", "4e", 0.3395, 0.5779, 0.1163], ["S", "4e", 0.0762, 0.5183, 0.7426], ["S", "4e", 0.4923, 0.6764, 0.5056], ["O", "4e", 0.0427, 0.5996, 0.2597], ["O", "4e", 0.1077, 0.0805, 0.6596], ["O", "4e", 0.277, 0.7338, -0.009], ["O", "4e", 0.255, 0.2396, 0.9248], ["O", "4e", 0.3273, 0.5131, 0.8732], ["O", "4e", 0.4605, 0.1608, 0.1763]], "relaxed_in": "r²SCAN", "starting_structure": "a calculated one from the Materials Project"}, "values": {"band_gap_eV": 6.44, "gap_type": "direct", "valence_top_at": "near k = (0, 0.22, 0)", "conduction_bottom_at": "near k = (0, 0.22, 0)", "least_direct_gap_eV": 6.44, "band_gap_with_spin_orbit_eV": 6.44}, "ground_state": {"method": "r²SCAN", "program": "dft", "energy_above_hull_meV_per_atom": 91, "band_gap_eV": 5.34, "magnetic_order": "none"}, "notes_on_the_results": {"notes": ["The valence bands are as high at Γ, to within 0.01 eV.", "Spin–orbit coupling doesn't change the gap in r²SCAN on this structure, and so is taken not to change HSE06's.", "The remaining notes are on the crystal's structure and ground state.", "Another structure of this formula, one from the Materials Project in space group R-3, lies 15 meV per atom below the crystal."], "on_the_method": {"known_error": "In our tests on 19 crystals other than halides to which it gave over 6 eV, HSE06 missed the measured gap, mostly an edge of absorption, by 0.65 eV on average, and was usually too narrow."}}, "run_times": {"this_property": ["HSE06 single point with band energies (40 atoms, 12 k-points, bands at 8 k-points): 66 s on 16 vCPUs (Intel Xeon).", "r²SCAN+SOC single point with band energies (40 atoms, 24 k-points, with a search for the band edges over many further k-points): 20 s on 16 vCPUs (AMD EPYC).", "Together these used 23 vCPU-minutes.", "Of these, the runs added for a study of the band edges with spin–orbit coupling (methods run: r²SCAN+SOC) used 5.3 vCPU-minutes.", "A calculation may also rest on runs that weren't added for it."]}}